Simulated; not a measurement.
{"material": "WSSe (S–W–Se from the bottom) on WSSe (Se–W–S from the bottom), parallel, at −4% biaxial strain", "series": ["WSSe (S–W–Se from the bottom) on WSSe (Se–W–S from the bottom), parallel: the biaxial strain changes"], "method": "Plane-wave PAW DFT in VASP, with static nuclei and a dipole correction, for a free-standing stack. It's relaxed in r²SCAN+rVV10 at 380 eV and 12×12 k-points, and again in each of rev-vdW-DF2, optB86b-vdW and LDA, on that method's own lattice. The lattice is the lone layer's, with the stated strain (positive is tensile). HSE06-D3(BJ) gives single points on the r²SCAN+rVV10 structures, at 350 eV and 9×9 k-points. Levels are generalised Kohn–Sham ones, on the mesh and the lines of symmetry, or for HSE06 on its mesh and at the main method's edges and valleys. Spin–orbit coupling is left out unless it's named, and starts with spin were tried in r²SCAN+rVV10. Each layer's type of structure is assumed, and it may never have been made in that form. The whole upper layer is shifted along the cell's long diagonal, and at each shift only its mean place in the plane is held. Each stacking keeps its symmetry, which in the hollows is threefold. Barriers and stresses are read from a Fourier series through those energies and slopes. Real bilayers switch by moving their walls, so the barrier gives no coercive field. The FFT grids are set by hand, so that compared runs share them, and VASP warns wherever one is under its accurate size.", "definitions": "In the eclipsed stacking the facing anions lie over each other, and the hollow ones are a third and two thirds of the cell's long diagonal from it. A stacking's letters are its planes' sites from the bottom, with capitals for the anions and a space between layers. Two layers are parallel if the sites run the same way from the first plane of each to its second. The binding energy is against the layers alone on the same lattice, per area of one interface, and a spacing is between the facing planes of atoms. The potential's step is the electrostatic potential in the vacuum above less that below, and so is positive where the dipole points up. An electron's vacuum level is that much higher below than above. The polarisation is the dipole per area, which is ε₀ times the step. The moved electrons are those that cross the middle of a gap as the layers are put together.", "known_errors": ["Against measurements, r²SCAN+rVV10's mean absolute error, as a share of their mean, is 16% for the steps of BN's and four dichalcogenides' parallel stacks of 2 to 6 layers (chiefly Wang et al., arXiv:2108.07659, and Cao et al., arXiv:2407.20303; 14 values, mostly too low; 18% in changes between like cases, with 13 of 16 the right way; mark met); 2.8% for a BN bilayer's steps up to 1.7 GPa (arXiv:2609.30491; 5 values, mostly too high; 13% in changes between like cases, with 10 of 10 the right way; mark met); 6% for the splittings at K between the layers of WSe₂ (2 values; 36% in changes between like cases, with 1 of 1 the right way; mark met); 7% for bilayers' shear modes (10 values, mostly too low; 29% in changes between like cases, with 4 of 4 the right way; mark met); 6% for their breathing modes (7 values, mostly too low; 48% in changes between like cases, with 5 of 5 the right way; mark met); 51% for a shear wall's width in WS₂ (Weston et al., arXiv:1911.12664, who don't define it; 1 value, too high; mark missed); 0.3% for hexagonal layers' lattice constants, against their bulk crystals' (11 values, mostly too high; 2.2% in changes between like cases, with 53 of 53 the right way; mark met); 1.6% for the distances between layers' middles, against their bulk crystals' (13 values, mostly too high; 3.4% in changes between like cases, with 67 of 67 the right way; mark met). The marks are our own, and were set beforehand.", "Barriers and binding energies weren't checked against measurements. In an early sample of these bilayers, the bridge's energy differs from the RPA's by 6% (40 cases, and 30% at worst) in r²SCAN+rVV10, and by 77% (40 cases, mostly above, and 124% at worst) in HSE06-D3(BJ). Neither the RPA nor HSE06-D3(BJ) has its own spacings, on which that energy depends steeply.", "The LDA has no long-range dispersion. Its binding energies in an early sample of bilayers differ from r²SCAN+rVV10's by 34% (144 cases, mostly below, and 50% at worst).", "In an early sample, Quantum ESPRESSO differs from VASP by 7% (47 cases, mostly below, and at worst −9.9 against +1.9 mV) in the step, and 11% (56 cases, mostly below, and 18% at worst) in the bridge's energy. Each such percentage is the sum of the differences' sizes over the sum of the values'. A later case can differ by more than the sample's worst.", "A Janus layer's own step differs between the codes through Quantum ESPRESSO's potentials, which were made for PBE. In one MoSSe layer its step is 11% under VASP's with PseudoDojo's and 5% over with SG15's, while harder potentials move VASP's by under 2%.", "Band edges and gaps weren't checked against measurements. These methods' gaps, HSE06's included, are usually under a free layer's quasiparticle gap."], "layers_from_the_bottom": [{"layer": "WSSe (Se–W–S from the bottom)", "structure": "trigonal prismatic (H)", "r²SCAN+rVV10": {"own_lattice_constant_A": 3.237, "strain_percent": -4.0, "size_of_its_own_step_V": 0.756}}, {"layer": "WSSe (S–W–Se from the bottom)", "structure": "trigonal prismatic (H)", "r²SCAN+rVV10": {"own_lattice_constant_A": 3.237, "strain_percent": -4.0, "size_of_its_own_step_V": 0.756}}], "symmetry": "The two hollow stackings are each other's mirror images, with the same energy and opposite dipoles. So only the first is listed, and the bridge and the eclipsed stacking have no vertical dipole.", "lattice_constant_A": {"r²SCAN+rVV10": 3.107, "rev-vdW-DF2": 3.104, "optB86b-vdW": 3.102, "LDA": 3.063}, "binding_energy_in_the_lower_hollow_meV_per_A2": {"r²SCAN+rVV10": 22.8, "LDA": 12.22}, "stackings": {"first hollow": {"sites": "AbA BcB", "spacing_A": {"r²SCAN+rVV10": 3.148, "rev-vdW-DF2": 3.068, "optB86b-vdW": 3.082, "LDA": 2.957}, "potential's_step_mV": {"r²SCAN+rVV10": -52.3, "rev-vdW-DF2": -59.4, "optB86b-vdW": -56.3, "LDA": -77.8, "HSE06-D3(BJ)": -46.8}, "upward_force_left_on_the_upper_layer_eV_per_A_per_cell": {"HSE06-D3(BJ)": -0.148}, "electrons_moved_up_1e12_per_cm2": {"r²SCAN+rVV10": [1.56]}, "rise_of_the_mean_potential_at_the_atoms_between_the_layers_mV": {"r²SCAN+rVV10": -50.8, "rev-vdW-DF2": -57.6, "rev-vdW-DF2 with spin–orbit coupling": -57.3, "optB86b-vdW": -54.4, "LDA": -74.8, "HSE06": -45.8}, "shear_mode_of_rigid_layers_per_cm": {"r²SCAN+rVV10": 15.0, "rev-vdW-DF2": 15.8, "optB86b-vdW": 15.5, "LDA": 17.7}, "breathing_mode_of_rigid_layers_per_cm": {"r²SCAN+rVV10": 26.5, "rev-vdW-DF2": 26.9, "optB86b-vdW": 26.6, "LDA": 26.5}, "gap_eV": {"r²SCAN+rVV10": 1.523, "rev-vdW-DF2": 1.292, "rev-vdW-DF2 with spin–orbit coupling": 1.07, "optB86b-vdW": 1.322, "LDA": 1.182, "HSE06": 1.97}, "valence_and_conduction_edges_against_the_vacuum_above_eV": {"r²SCAN+rVV10": [-5.074, -3.55], "rev-vdW-DF2": [-5.069, -3.777], "rev-vdW-DF2 with spin–orbit coupling": [-4.94, -3.869], "optB86b-vdW": [-5.037, -3.715], "LDA": [-5.038, -3.855], "HSE06": [-5.285, -3.315]}, "their_places": {"r²SCAN+rVV10": ["Γ, with 48% and 52% on the layers from the bottom", "0.53 of the way from Γ to K, with 58% and 42% on the layers from the bottom"], "rev-vdW-DF2 with spin–orbit coupling": ["K, with 0% and 100% on the layers from the bottom", "0.53 of the way from Γ to K, with 60% and 40% on the layers from the bottom"], "HSE06": ["Γ, with 48% and 52% on the layers from the bottom", "0.53 of the way from Γ to K, with 57% and 43% on the layers from the bottom"]}, "splitting_of_the_top_two_filled_levels_at_K_meV": {"r²SCAN+rVV10": 55.0, "rev-vdW-DF2": 62.0, "rev-vdW-DF2 with spin–orbit coupling": 62.0, "optB86b-vdW": 59.0, "LDA": 82.0, "HSE06": 50.0}}, "bridge": {"sites": "midway between the hollows", "energy_over_the_first_hollow_meV_per_cell": {"r²SCAN+rVV10": 12.9, "LDA": 16.38, "HSE06-D3(BJ)": 26.05}, "spacing_A": {"r²SCAN+rVV10": 3.25, "LDA": 3.101}, "upward_force_left_on_the_upper_layer_eV_per_A_per_cell": {"HSE06-D3(BJ)": -0.141}}, "eclipsed": {"sites": "AbA AbA", "energy_over_the_first_hollow_meV_per_cell": {"r²SCAN+rVV10": 62.66, "optB86b-vdW": 62.08, "LDA": 59.78, "HSE06-D3(BJ)": 122.59}, "spacing_A": {"r²SCAN+rVV10": 3.706, "rev-vdW-DF2": 3.633, "optB86b-vdW": 3.639, "LDA": 3.667}, "upward_force_left_on_the_upper_layer_eV_per_A_per_cell": {"HSE06-D3(BJ)": -0.117}}}, "sliding_between_the_hollows": {"change_in_the_step_from_the_first_to_the_second_mV": {"r²SCAN+rVV10": 104.6, "rev-vdW-DF2": 118.9, "optB86b-vdW": 112.6, "LDA": 155.7, "HSE06-D3(BJ)": 93.7}, "half_the_change_in_polarisation_pC_per_m": {"r²SCAN+rVV10": 0.463, "rev-vdW-DF2": 0.526, "optB86b-vdW": 0.498, "LDA": 0.689, "HSE06-D3(BJ)": 0.415}, "methods_agree_on_that_change's_sign": "yes", "barrier_from_the_lower_hollow_meV_per_cell": {"r²SCAN+rVV10": 12.9, "LDA": 16.38}, "barrier_from_the_lower_hollow_meV_per_A2": {"r²SCAN+rVV10": 1.543, "LDA": 2.015}, "largest_shear_stress_out_of_the_lower_hollow_MPa": {"r²SCAN+rVV10": 434.0, "optB86b-vdW": 460.0, "LDA": 585.0}}, "lone_wall_between_opposite_domains": {"model": "These are worked out from each method's sliding curve and the layer's stiffness, by the continuum Frenkel–Kontorova model of two flat sheets that share the strain, and not from a cell with a wall in it. A shear wall runs along the slip, and a tensile one across it. The width is the slip over its steepest gradient.", "layer's_C11_and_C12_N_per_m": {"r²SCAN+rVV10": [196.0, 38.0], "rev-vdW-DF2": [187.7, 34.6], "optB86b-vdW": [188.8, 34.9], "LDA": [199.5, 35.3]}, "shear_wall's_energy_eV_per_nm": {"r²SCAN+rVV10": 1.046, "rev-vdW-DF2": 1.088, "optB86b-vdW": 1.06, "LDA": 1.214}, "shear_wall's_width_nm": {"r²SCAN+rVV10": 5.07, "rev-vdW-DF2": 4.72, "optB86b-vdW": 4.86, "LDA": 4.46}, "tensile_wall's_energy_eV_per_nm": {"r²SCAN+rVV10": 1.647, "rev-vdW-DF2": 1.704, "optB86b-vdW": 1.66, "LDA": 1.892}, "tensile_wall's_width_nm": {"r²SCAN+rVV10": 7.99, "rev-vdW-DF2": 7.39, "optB86b-vdW": 7.62, "LDA": 6.95}}, "r²SCAN+rVV10_along_the_long_diagonal": {"shift_from_the_eclipsed_stacking_A": [0.0, 0.897, 1.794, 2.242, 2.691], "energy_meV_per_cell": [62.66, 38.94, 0.0, 7.35, 12.9], "spacing_A": [3.706, 3.465, 3.148, 3.207, 3.25], "potential's_step_mV": [0.0, -8.8, -52.3, -33.4, 0.0]}, "r²SCAN+rVV10_structure_in_the_first_hollow": {"cell_A": [[2.6909, -1.5536, 0.0], [2.6909, 1.5536, 0.0], [0.0, 0.0, 24.0]], "fractional_positions": {"Se": "0.0000 0.0000 0.2957; 0.3333 0.3333 0.7043", "W": "0.3333 0.3333 0.3686; 0.6667 0.6667 0.6314", "S": "0.0000 0.0000 0.4344; 0.3333 0.3333 0.5656"}}, "run_times": ["r²SCAN+rVV10 relaxation in VASP, 8 runs (3 to 6 atoms): 45 to 241 s each on 8 vCPUs (AMD EPYC).", "r²SCAN+rVV10 relaxation in VASP, 4 runs (6 atoms): 224 to 280 s each on 16 vCPUs (AMD EPYC).", "r²SCAN+rVV10 single point and bands in VASP (6 atoms): 143 s on 16 vCPUs (AMD EPYC).", "r²SCAN+rVV10 single points in VASP (6 atoms): 396 s on 8 vCPUs (AMD EPYC).", "rev-vdW-DF2 relaxation in VASP, 10 runs (3 to 6 atoms): 26 to 202 s each on 8 vCPUs (AMD EPYC, Intel Xeon).", "rev-vdW-DF2 single point and bands in VASP (6 atoms): 87 s on 8 vCPUs (AMD EPYC).", "rev-vdW-DF2 single point and bands with spin–orbit coupling in VASP (6 atoms): 262 s on 16 vCPUs (Intel Xeon).", "rev-vdW-DF2 single points in VASP (6 atoms): 174 s on 8 vCPUs (AMD EPYC).", "optB86b-vdW relaxation in VASP, 10 runs (3 to 6 atoms): 35 to 157 s each on 8 vCPUs (AMD EPYC, Intel Xeon).", "optB86b-vdW single point and bands in VASP (6 atoms): 90 s on 8 vCPUs (AMD EPYC).", "optB86b-vdW single points in VASP (6 atoms): 328 s on 8 vCPUs (AMD EPYC).", "LDA relaxation in VASP, 10 runs (3 to 6 atoms): 15 to 268 s each on 8 vCPUs (AMD EPYC, Intel Xeon).", "LDA single point and bands in VASP (6 atoms): 66 s on 8 vCPUs (Intel Xeon).", "LDA single points in VASP (6 atoms): 151 s on 8 vCPUs (AMD EPYC).", "HSE06-D3(BJ) single point in VASP, 3 runs (6 atoms): 459 to 986 s each on 32 vCPUs (AMD EPYC).", "r²SCAN+rVV10 single points with spin in VASP (6 atoms): 459 s on 8 vCPUs (AMD EPYC).", "r²SCAN+rVV10 single points of the layers, together and alone, in VASP (6 atoms): 187 s on 8 vCPUs (AMD EPYC)."]}